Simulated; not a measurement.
{"film": "amorphous In–Zn oxide (In:Zn = 5:1)", "defect": "one added H", "method": "Plane-wave PAW DFT in VASP 6.6.1, with the potentials In_d, Ga_d_GW, Zn, O and H, at 450 eV, in a periodic amorphous cell of about 72 metal atoms, made self-consistent at the one k-point (¼, ¼, ¼). Each run begins with a rough one in PBEsol, which in a charged cell gives a BRMIX warning, as it starts from neutral atoms. Every run is a single point at a structure that r²SCAN relaxed in our DFT code, in a cell that a learned potential had quenched. A defect's structure is a minimum from a search about one site. It needn't be the lowest there, nor its charge the stable one. The cell has one defect for about 100 O, and a uniform background cancels any charge. Its O are matched to the perfect film's by the least movement, which also names any vacant site, and a distance from the defect is from the nearest of that site and its H. The O K edge is the absorption of X-rays by one O's 1s electron, in the dipole approximation, as the mean of three polarisations. The cell is made self-consistent, without spin, with a whole 1s electron or half of one taken from that O and from the cell, in the meta-GGA r²SCAN or LAK. With that density held, the empty levels are found at four special k-points. A line's energy is its level, plus the cost in total energy of the whole hole in the same functional, plus one constant for each method, which puts crystalline ZnO's highest peak at 537.6 eV, the median of seven published spectra, which span 1.1 eV. Lines are Gaussians, 1 eV wide at half height, and there are no vibrations or excitations of a second electron. Everything is for 528 to 548 eV. The edge is where the cross-section first reaches 0.25 Mb, the mean energy is weighted by it, and a peak is a maximum that stands out by 3% of the highest. An initial-state shift is the depth of r²SCAN's 1s level with no hole, less the mean in the perfect cell. For that, the levels of the half of the atoms that lie furthest from the defect are aligned with the perfect cell's. The O is the hydroxyl's, or at a vacancy the one within 4 Å whose level the vacancy changes most, up or down. It's compared with the O at the same site of the perfect film. A film's spectrum would be the mean over all its O. The initial-state shifts aren't corrected for the charged defect's periodic images or background. In, Ga and Zn count as bonded to O within 2.65, 2.35 and 2.5 Å, and to H within 2.45, 2.2 and 2.25, and H to O within 1.3.", "film's_making": "The film is modelled by 7 cubic, periodic and stoichiometric cells of 174 atoms, with no surface and no hydrogen of their own. A learned potential cooled each from a melt, at 30 K/ps from 1,900 to 700 K, at no pressure. Most compositions were cooled more slowly, but those like this one then tend to crystallise. 1 more of this film's cells was dropped for beginning to crystallise. r²SCAN relaxed the cells to zero pressure, though a cube keeps a shear stress of about 1 GPa, and aged them: it put a vacancy (neutral, and +2) or a proton at each O, or a hydride beside each metal atom, relaxed, undid that and relaxed again, and kept any form that was over 0.04 eV lower with no O–O or metal–metal bond. A wider search can still find lower ones. A sputtered or ALD film isn't made so, and its structure may differ.", "known_errors": "At three sites in r²SCAN with a whole hole, a 3×3×3 mesh in place of the four k-points changed the cross-section by 1% on average, and moved the edge and peaks by at most 0.1 eV, though a faint peak can come or go. No larger cell was tried, and no second code has repeated a spectrum.", "lab_check": "Six measured peaks of crystalline β-Ga₂O₃, In₂O₃ and Mg(OH)₂ were compared with our nearest ones. On the scale that we had fixed beforehand, from the highest peaks of ZnO and MgO, r²SCAN's with a whole hole were 1.0 eV off on average, or 30% of the peaks' spacing, which misses our bar of 15%. That matched different peaks of MgO, so after seeing the spectra we set the scale here on ZnO alone. On it the miss is 0.5 eV (15%) with a whole hole in either functional, which is no fresh test. Half a hole does as well on the oxides, but gives no separate first peak in the hydroxide. The heights weren't checked, and we found no measured spectrum of a film like these or of a defect.", "series": "O K edges: added H atoms in amorphous In–Zn oxide (In:Zn = 5:1)", "cell": {"name": "cell 2, site 136", "atoms_with_no_defect": "In60 Zn12 O102", "side_Å": 13.31, "film's_density_g/cm³": 6.63}, "charge": "+1", "hydrogen_is": "a hydroxyl", "atoms_within_4_Å_of_the_defect_or_described_below,_by_their_numbers_in_this_cell,_xyz_in_Å": "H 174: 0.00 0.00 0.00; O 101: -0.92 0.34 0.24; O 129: 1.45 -0.73 -0.28; Zn 70: 0.39 -1.42 -1.70; In 6: -0.26 2.51 0.27; In 12: -1.73 -1.65 0.86; Zn 64: 1.47 -1.90 1.33; In 50: 2.55 0.77 0.70; O 83: -0.77 -0.15 -2.76; O 116: 1.69 2.25 -0.62; O 124: -0.53 -2.79 -0.59; In 54: -2.47 0.43 -1.50; O 121: -1.22 2.28 -1.70; O 75: -0.27 -2.27 2.24; O 136: 0.65 2.29 2.18; O 79: 2.14 -0.44 2.39; O 118: -3.16 -1.48 -0.71; O 151: -3.09 -0.54 2.05; In 1: -0.16 1.79 -3.47", "O": "atom 101", "is": "a hydroxyl's O", "neighbours_(and_how_many_O_each_metal_has)": "In at 2.24 Å (6 O), In at 2.27 Å (6 O), In at 2.33 Å (6 O); H at 1.007 Å", "from_the_defect_Å": 1.01, "in_the_perfect_film": "In at 2.18 Å (6 O), In at 2.18 Å (6 O), In at 2.39 Å (6 O), In at 2.50 Å (6 O)", "moved_from_there_Å": 0.16, "initial-state_shift_in_r²SCAN_eV": 0.61, "of_which_the_change_from_the_perfect_film_eV": 0.98, "absorption_in_the_perfect_film": {"cross-section_in_Mb_at_every_0.5_eV_from_528_eV": {"r²SCAN, whole hole": "0.00 0.00 0.00 0.01 0.03 0.08 0.18 0.37 0.65 0.94 1.09 1.08 0.92 0.70 0.56 0.57 0.69 0.71 0.62 0.60 0.64 0.69 0.73 0.72 0.57 0.41 0.33 0.28 0.24 0.21 0.18 0.16 0.17 0.20 0.25 0.26 0.26 0.28 0.32 0.35 0.38", "r²SCAN, half a hole": "0.00 0.00 0.01 0.03 0.07 0.14 0.24 0.41 0.64 0.90 1.12 1.20 1.08 0.83 0.70 0.76 0.87 0.82 0.76 0.81 0.87 0.89 0.93 0.90 0.73 0.56 0.44 0.36 0.30 0.24 0.21 0.20 0.23 0.27 0.28 0.27 0.28 0.31 0.35 0.39 0.39", "LAK, whole hole": "0.00 0.00 0.00 0.01 0.03 0.08 0.19 0.37 0.63 0.91 1.08 1.08 0.92 0.70 0.57 0.56 0.65 0.68 0.60 0.57 0.61 0.66 0.69 0.69 0.57 0.42 0.33 0.28 0.24 0.21 0.18 0.17 0.17 0.21 0.25 0.26 0.26 0.29 0.32 0.35 0.37"}, "peaks_in_eV_(and_Mb)": {"r²SCAN, whole hole": "533.2 (1.11), 536.3 (0.73), 539.2 (0.74)", "r²SCAN, half a hole": "533.5 (1.20), 536.1 (0.87), 539.1 (0.94)", "LAK, whole hole": "533.2 (1.11), 536.3 (0.69), 539.3 (0.70)"}, "edge_eV": {"r²SCAN, whole hole": 531.2, "r²SCAN, half a hole": 531.03, "LAK, whole hole": 531.21}, "mean_energy_eV": {"r²SCAN, whole hole": 537.55, "r²SCAN, half a hole": 537.62, "LAK, whole hole": 537.56}}, "absorption_with_the_defect": {"cross-section_in_Mb_at_every_0.5_eV_from_528_eV": {"r²SCAN, whole hole": "0.00 0.00 0.00 0.00 0.00 0.00 0.00 0.01 0.04 0.11 0.21 0.38 0.61 0.81 0.90 0.82 0.76 0.82 0.93 0.99 0.98 0.96 1.06 1.23 1.16 0.91 0.77 0.62 0.48 0.36 0.31 0.31 0.31 0.27 0.23 0.21 0.20 0.22 0.25 0.27 0.29", "r²SCAN, half a hole": "0.00 0.00 0.00 0.00 0.00 0.00 0.01 0.04 0.08 0.14 0.23 0.36 0.54 0.73 0.82 0.79 0.68 0.62 0.76 0.92 0.89 0.82 0.90 1.16 1.41 1.45 1.30 1.08 0.80 0.57 0.50 0.51 0.48 0.40 0.32 0.26 0.26 0.28 0.28 0.31 0.32", "LAK, whole hole": "0.00 0.00 0.00 0.00 0.00 0.00 0.00 0.01 0.03 0.09 0.18 0.32 0.54 0.75 0.90 0.89 0.79 0.81 0.93 1.01 1.00 0.95 1.01 1.16 1.14 0.89 0.75 0.65 0.50 0.38 0.30 0.30 0.30 0.28 0.23 0.21 0.20 0.22 0.24 0.26 0.29"}, "peaks_in_eV_(and_Mb)": {"r²SCAN, whole hole": "535.0 (0.90), 537.6 (0.99), 539.6 (1.25)", "r²SCAN, half a hole": "535.1 (0.83), 537.6 (0.93), 540.3 (1.46)", "LAK, whole hole": "535.2 (0.92), 537.6 (1.02), 539.7 (1.19)"}, "edge_eV": {"r²SCAN, whole hole": 533.13, "r²SCAN, half a hole": 533.1, "LAK, whole hole": 533.27}, "mean_energy_eV": {"r²SCAN, whole hole": 538.96, "r²SCAN, half a hole": 539.56, "LAK, whole hole": 539.01}}, "change_from_the_perfect_film_eV": {"edge": {"r²SCAN, whole hole": 1.93, "r²SCAN, half a hole": 2.08, "LAK, whole hole": 2.07}, "mean energy": {"r²SCAN, whole hole": 1.42, "r²SCAN, half a hole": 1.94, "LAK, whole hole": 1.45}}, "run_times": ["r²SCAN ground state, with core levels and field gradients, in VASP, 2 runs (174 to 175 atoms): 627 to 713 s each on 16 vCPUs (AMD EPYC, Intel Xeon).", "r²SCAN single point with a core hole, and its absorption at that density, in VASP, 2 runs (174 to 175 atoms): 1,408 to 1,761 s each on 16 vCPUs (AMD EPYC, Intel Xeon).", "r²SCAN single point with half a core hole, and its absorption at that density, in VASP, 2 runs (174 to 175 atoms): 2,117 to 2,267 s each on 16 vCPUs (AMD EPYC, Intel Xeon).", "LAK single point with a core hole, and its absorption at that density, in VASP, 2 runs (174 to 175 atoms): 1,396 to 2,230 s each on 16 vCPUs (AMD EPYC, Intel Xeon).", "LAK ground state, with core levels and field gradients, in VASP, 2 runs (174 to 175 atoms): 421 to 980 s each on 16 vCPUs (AMD EPYC)."]}